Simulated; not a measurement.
{"formula": "CaYNi8C2", "space_group": "P6/mmm", "property": "orbital make-up of the electronic states", "method": {"name": "r²SCAN, with Löwdin's projections of the states", "program": "our DFT code", "known_error": "In our tests on 61 crystals, our DFT code and VASP agreed within 0.05 eV on a centre and 1 point on a share nine times in ten, but another choice of orbitals often changes a share by 10 to 60% of itself, and typically moves a centre by 0.1 eV, or by 0.3 for an early metal's d and 0.7 for a metal's p."}, "notes": ["Our DFT code projects the states on free atoms' orbitals, made orthogonal by Löwdin's method, and our own script averages over energy, so counts and shares are approximate.", "A shell's centre is the mean energy of the middle 80% of its filled states, over all its element's atoms, and its marks are the means around their 10% and 90% points. Its count includes its share of the bonds, so a formally empty shell has one too.", "Energies are from the Fermi level, and states are counted down to −12 eV, or −17 for Y 4d and C 2p. A shell may have gaps between its marks, so its centre is a mean and needn't be a level. Weight in a distant band can pull a mark far out, and the centre too.", "Densities of states are of both spins, and are converged to about 5%, except beside narrow peaks and in dips. Those at the Fermi level are averaged over about 0.1 eV, so beside a steep edge they take in its tail.", "The rest of the states lies in shells that aren't named, such as most elements' outer s, or in no orbital, as between the atoms. Most metals' empty p shells aren't projected on, so their neighbours' counts and shares take in part of that weight.", "The empty d shell of Ca is projected on for the shares, and not for the counts.", "The d shells of Ca and Y are wide enough to take in part of the neighbours' states, so their weight in the filled states and at the Fermi level can be too high."], "structure": {"cell": {"a": 4.98, "c": 6.663}, "sites": [["Ca", "1a", 0, 0, 0], ["Y", "1b", 0, 0, 0.5], ["Ni", "2d", "1/3", "2/3", 0.5], ["Ni", "6i", 0.5, 0, 0.1956], ["C", "2c", "1/3", "2/3", 0]], "relaxed_in": "r²SCAN", "starting_structure": "a calculated one, made by putting other elements into a structure from the Materials Project or the Crystallography Open Database and relaxing it with the learned potential PET-OMat"}, "values": {"filled_shells": {"Y 4d": {"electrons_per_atom": 2.2, "centre_eV": -2.62, "lower_mark_eV": -4.5, "upper_mark_eV": -0.7}, "Ni 3d": {"electrons_per_atom": 8.8, "centre_eV": -2.16, "lower_mark_eV": -4.1, "upper_mark_eV": -0.7}, "C 2p": {"electrons_per_atom": 3.6, "centre_eV": -5.66, "lower_mark_eV": -7.2, "upper_mark_eV": -1.9}}, "states_at_the_fermi_level_per_eV_per_atom": 0.78, "mean_states_per_eV_per_atom_in_ranges_from_the_fermi_level": {"−1.5 to 0 eV": 1.24, "−0.3 to 0 eV": 0.53, "0 to 0.3 eV": 0.67, "0 to 1.5 eV": 0.48}, "shares_at_the_fermi_level_percent": {"Ni 3d": 70, "C 2p": 12, "Y 4d": 4, "Ca 3d": 2, "the rest": 13}, "states_at_the_fermi_level_per_eV_per_atom_of_its_element": {"Ca 3d": 0.21, "Y 4d": 0.33, "Ni 3d": 0.82, "C 2p": 0.55}}, "ground_state": {"method": "r²SCAN", "program": "our DFT code", "energy_above_hull_meV_per_atom": 34, "magnetic_order": "none"}, "notes_on_the_results": {"notes": ["Within 1.5 eV of the Fermi level the density of states, per eV and atom and averaged over about 0.1 eV, is highest (2.25) at the lower end of that range. Within 1.5 eV of the Fermi level it is lowest (0.17) at +0.55 eV."]}, "run_times": {"this_property": ["Our DFT code, r²SCAN single point with density of states, 2 runs (12 atoms, 384 k-points, 2,250-point k-mesh for the density of states): 22 to 24 s each on 16 vCPUs (AMD EPYC).", "Of these, the runs added for the analysis of the shells (methods run: r²SCAN) used 5.9 vCPU-minutes.", "Of these, the runs added for the analysis of the Fermi level (methods run: r²SCAN) used 6.4 vCPU-minutes.", "A calculation may also rest on runs that weren't added for it."]}}